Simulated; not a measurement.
{"formula": "Mg4Sb2O9", "space_group": "P-3c1", "property": "point defect", "of": {"defect": "interstitial O"}, "method": {"name": "HSE06 supercell at one k-point, with the atoms held where r²SCAN left them after a search in PBEsol, and corrected for its size", "program": "VASP 6.6.1, with our DFT code for the band gap and the permittivities, and pydefect 0.10.1 for the correction"}, "notes": ["Charges from +2 to −2 were calculated, in a supercell of 120 atoms whose images lie 10.3 Å apart. There, at one mean-value k-point, away from Γ, VASP relaxed 19 defect structures with PBEsol, and then, with r²SCAN, the best at each charge that the defect held. A relaxation stops, often at its first step in the second functional, once it is predicted to gain under 4 meV more in the first or 8 meV in the second, and that gain is counted. One that runs out of steps may have up to 50 meV left. The size correction (after Kumagai and Oba) uses a static permittivity of 8.3 to 11.1 by axis.", "VASP then ran HSE06 on six of the defect's structures and on the perfect cell, with the atoms held. Those are the states that were stable in r²SCAN or might become so, and the hybrid hasn't tested any other charge. The valence-band top is the perfect cell's highest level, moved by r²SCAN's step from its k-point to the true top, and the gap of 4.8 eV is HSE06's by our DFT code. These values leave out spin–orbit coupling, which hardly changes the ground state's gap.", "Each charge's spin was chosen at a k-point that splits degenerate levels, and in PBEsol unless another came close there, so a higher one may be the true one. Only its likeliest places were calculated, so a lower one may have been missed. Only the nearest neighbours are listed, so longer bonds may be left out.", "The remaining notes are on the crystal's structure and ground state.", "The gap in r²SCAN is typically 20 to 30% too narrow, by our tests."], "caution": "Some of these results are doubtful; see the notes after them.", "structure": {"cell": {"a": 5.169, "c": 13.962}, "sites": [["Mg", "4d", "1/3", "2/3", 0.0175], ["Mg", "4d", "1/3", "2/3", 0.3131], ["Sb", "4c", 0, 0, 0.1441], ["O", "6f", 0.2864, 0, 0.25], ["O", "12g", 0.0288, 0.3525, 0.9144]], "relaxed_in": "r²SCAN", "starting_structure": "a calculated one from the Alexandria database"}, "values": {"host_band_gap_eV": 4.82, "stable_charges": [2, 1, 0, -2], "transition_levels": [{"charges": "+2/+1", "above_valence_band_eV": 0.35, "below_conduction_band_eV": 4.47}, {"charges": "+1/0", "above_valence_band_eV": 0.67, "below_conduction_band_eV": 4.16}, {"charges": "0/-2", "above_valence_band_eV": 3.74, "below_conduction_band_eV": 1.08}]}, "ground_state": {"method": "r²SCAN", "program": "our DFT code", "energy_above_hull_meV_per_atom": 0, "magnetic_order": "none"}, "notes_on_the_results": {"notes": ["As the Fermi level rises through the gap, the defect's charge goes from +2 to +1, then 0, then −2. (+2/+1) lies 0.35 eV above the valence-band top and 4.47 eV below the conduction-band bottom. (+1/0) lies 0.67 eV above the valence-band top and 4.16 eV below the conduction-band bottom. (0/−2) lies 3.74 eV above the valence-band top and 1.08 eV below the conduction-band bottom. It takes more than one electron at once (negative U), and there the charge −1 lies 0.47 eV higher.", "Counting from the valence-band top, the study from r²SCAN's energies, in the same gap, has (+2/+1) at 0.64 eV; (+1/0) at 1.03 eV; (0/−2) at 3.69 eV.", "At a charge of −2, it has 2 Sb at 2.01 to 2.06 Å, 2 Mg at 2.13 to 2.16 Å and 3 O at 2.30 to 2.41 Å, and one O atom has moved 1.0 Å away from it. At a charge of 0, it has 1 O at 1.51 Å, and one O atom has moved 0.8 Å away from it. At a charge of +1, with one unpaired electron and 82% of the atoms' spin on three O, it has 1 O at 1.42 Å, and one O atom has moved 0.8 Å away from it. At a charge of +2, with two unpaired electrons and 87% of the atoms' spin on four O, it has 1 O at 1.39 Å, and one O atom has moved 0.9 Å away from it.", "At a charge of +1, HSE06 leaves a force of 1.5 eV/Å, net of any in the perfect cell, on an atom, so that state might gain up to some tenths of an eV by relaxing.", "In the study in r²SCAN, the last hole at a charge of +2 is bound hardly more deeply, if at all, than one that traps itself in the perfect crystal, which gains 0.73 eV with its self-interaction avoided. So it may belong or pass to the host, and that charge may not be stable. HSE06 often makes so wide a gap too narrow, by a few tenths of an eV or, in the widest, by over 2 eV, so levels may lie further from one edge or both than is given, and one just inside the true gap may be missed."], "on_the_method": {"known_error": "This sort of defect wasn't checked systematically, but donors' levels deeper than 0.1 eV were 0.3 eV from measured ones on average, and anion vacancies' 0.5 eV."}}, "run_times": {"this_property": ["Our DFT code, HSE06 single point (30 atoms, 36 k-points): 46 s on 16 vCPUs (AMD EPYC).", "Our DFT code, r²SCAN single point with band energies (30 atoms, 72 k-points, bands at 4 k-points): 16 s on 4 vCPUs (AMD EPYC).", "Our DFT code, r²SCAN DFPT Γ-point phonons, permittivity and Born charges with their ground state (30 atoms, 36 k-points, further k-points of its own for the field's response): 64 s on 16 vCPUs (AMD EPYC).", "pydefect, finite-size charge corrections, 28 runs: 2 to 5 s each on 4 vCPUs, summing to 85 s.", "Its runs, timed or not, include those on the perfect crystal, and the semilocal search for the defect's structures."]}}